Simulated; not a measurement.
{"formula": "La2RuAgC", "space_group": "P4/mmm", "property": "Mössbauer parameters", "of": {"nucleus": "99Ru"}, "method": {"name": "r²SCAN", "program": "dft", "known_error": "In our tests its isomer shifts missed 11 measured ones by 0.06 mm/s on average, of a range of 1.9."}, "notes": ["The parameters are for atoms at rest. Velocities are for the γ ray of 89.4 keV. The coupling is eQVzz, for the excited level's tabulated quadrupole moment Q of +231 mb (Stone, IAEA, INDC(NDS)-0833, 2021).", "The isomer shift is against Ru metal, from the density at the nucleus by a straight line that is fitted to the measured shifts of 11 sites. Four of those are complex ions, which we calculated in salts of our own choice. We haven't compared this nucleus's calculated couplings with measured ones."], "structure": {"cell": {"a": 5.359, "c": 3.899}, "sites": [["La", "2e", 0, 0.5, 0.5], ["Ru", "1a", 0, 0, 0], ["Ag", "1c", 0.5, 0.5, 0], ["C", "1b", 0, 0, 0.5]], "relaxed_in": "r²SCAN", "starting_structure": "a calculated one from the Alexandria database"}, "values": {"sites": {"Ru": {"isomer_shift_mm_per_s": 0.04, "quadrupole_coupling_mm_per_s": -2.27, "Vzz_1e21_V_per_m2": -29.3, "asymmetry": 0, "Vzz_axis": "along c (towards a neighbouring C)"}}}, "ground_state": {"method": "r²SCAN", "program": "dft", "energy_above_hull_meV_per_atom": 9, "magnetic_order": "none"}, "notes_on_the_results": {"notes": ["By Löwdin's projections, Ru's d orbitals hold 7.18 electrons, and dxy + dx²−y² − (dxz + dyz)/2 − dz² is +0.58, with z along the axis of Vzz. These counts move charge from anions to cations, so they compare only between sites with like neighbours, and to about 0.03 electron. A positive imbalance makes Vzz more positive, but uneven p orbitals, which aren't counted, often outweigh it."]}, "run_times": {"this_property": ["r²SCAN single point with electric field gradients, 2 runs (5 atoms): 22 s (1,600 k-points) and 37 s (3,388 k-points) on 4 vCPUs (AMD EPYC).", "r²SCAN single point (5 atoms, 784 k-points): 13 s on 4 vCPUs (AMD EPYC).", "Together these used 4.8 vCPU-minutes."]}}